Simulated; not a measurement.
{"formula": "Ba3PdBi", "space_group": "P2_1/m", "property": "Bader charges", "method": {"name": "r²SCAN+rVV10, with Bader's analysis of the density", "program": "our DFT code", "known_error": "In our tests on over 100 crystals, our DFT code's and VASP's mean charges of an element differed by 0.01 e in the median, and by about 0.3 e at most, in perchlorates, where our DFT code's match a calculation with all the electrons."}, "notes": ["Sites are numbered by element in the order of the structure's list, and are given only where an element's atoms differ by 0.05 e or more.", "A Bader charge is not an oxidation state: in a salt it's usually smaller, and in an alloy it also counts how the atoms share the space.", "Our own script averages the atoms' charges, and gives any maximum of the density on a bond between two like atoms of a non-metal or metalloid to those atoms.", "Electrons between the atoms, as in an electride, count as an atom's unless the density has a maximum there.", "The values leave out spin–orbit coupling."], "caution": "The crystal's structure or ground state is in some doubt; see the notes after the results.", "values": {"mean_charges_e": {"Ba": 1.11, "Pd": -1.52, "Bi": -1.82}, "charges_of_unlike_sites_e": {"Ba1": 1.08, "Ba2": 1.11, "Ba3": 1.15}, "mean_basin_volumes_Å3": {"Ba": 35.6, "Pd": 42.9, "Bi": 60.4}}, "structure": {"cell": {"a": 9.126, "b": 4.819, "c": 9.592, "beta": 95.44}, "sites": [["Ba", "2e", 0.0925, 0.25, 0.321], ["Ba", "2e", 0.2854, 0.25, 0.9612], ["Ba", "2e", 0.636, 0.25, 0.3928], ["Pd", "2e", 0.14, 0.25, 0.6471], ["Bi", "2e", 0.617, 0.25, 0.773]], "relaxed_in": "r²SCAN+rVV10", "starting_structure": "a calculated one from the Alexandria database"}, "ground_state": {"method": "r²SCAN+rVV10", "program": "our DFT code", "energy_above_hull_meV_per_atom": 97, "magnetic_order": "ferromagnetic", "kind_of_order_is_decided_in_this_method": false}, "notes_on_the_results": {"notes": ["The remaining notes are on the crystal's structure and ground state.", "The magnetic order is undecided, since a rougher run with opposed spins, which are slight within the atomic spheres, ended near or below parallel spins and wasn't followed up. DFT often gives a metal weak moments that the real one lacks, so this one's may not be real."]}, "run_times": {"this_property": ["Our DFT code, r²SCAN+rVV10 single point with Bader charges (10 atoms, 210 k-points, spin-polarised): 89 s on 16 vCPUs (AMD EPYC)."]}}